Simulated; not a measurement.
{"material": "amorphous Hf₅₀Mg₅₀ oxynitride with 45% N", "family": "amorphous high-κ oxides", "design": {"base": "Hf", "second": "Mg", "second_percent": 50, "third": null, "third_percent": 0, "fourth": null, "fourth_percent": 0, "nitrogen": 45}, "nominal_atomic_percent": {"Hf": 22.48, "Mg": 22.48, "N": 24.77, "O": 30.28}, "method": "One cell of this glass, which learned potentials quenched from the melt and DFT then relaxed. One cell's values scatter about the glass's. Springs kept the hot anions from pairing. So fast a quench leaves more disorder than a real glass has, and the composition may really crystallise or unmix. VASP then calculated the cells in r²SCAN+rVV10 at one k-point, without spin. A cell counts as relaxed if no force is over 0.15 eV/Å. A learned potential proposes how the ions follow a strain or a field, and directions in which it slides are pinned. That can leave one cell's modulus a fifth too high. The moduli are Voigt's averages, an upper bound. Neighbours are counted within 1.32 times the cation's usual distance to its three nearest anions, and their means are over the cations. The mean bond length averages each kind of bond's median. The formation energy is from the elements' crystals and molecules, whose runs had their own cutoff and k-meshes, with no correction. The electrons' responses are plain r²SCAN's. The spectrum is of independent electrons on a finer mesh, with the empty bands raised by HSE06's shift. Tauc's line is fitted where α is 30,000 to 200,000 per cm, and no gap is given where it ends well below the cells' lowest transitions. The index is at 633 nm, from ε∞ in a finite field, with that spectrum's dispersion.", "check_against_measurements": {"summary": "Against measurements on dense films and bulk glasses of oxides and oxynitrides, this method's mean error, and its root-mean-square error in a change, were: density 1% low and 5% (45 cases); Young's modulus 18% low and 21% (29 cases); index 1% high and 3% (34 cases); dielectric constant κ 3% low and 37% (76 cases); Tauc gap 13% low and 23% (31 cases, and 1 with no value). Over amorphous materials of all sorts, they were 1% high and 2% for 50 bond lengths, and 1% high and 13% for 53 coordination numbers. No formation energy or thermal conductivity was compared.", "properties": {"density": {"bar": "met", "least_change_taken_as_resolved": "12%"}, "Young's modulus": {"bar": "missed, with an error in a change of 21% (23% among films), against a bar of 11% and 64% for predicting no change", "least_change_taken_as_resolved": "26%"}, "refractive index": {"bar": "missed, with an error in a change of 4.1% among films, against a bar of 3.5% and 19% for predicting no change", "least_change_taken_as_resolved": "7%"}, "dielectric constant κ": {"bar": "missed, with an error in a change of 37% (45% among films), against a bar of 15% and 90% for predicting no change", "least_change_taken_as_resolved": "57%"}, "Tauc gap": {"bar": "missed, with an error in a change of 23%, against a bar of 9% and 39% for predicting no change", "least_change_taken_as_resolved": "26%"}, "mean bond length": {"bar": "missed, with an error in a change of 2.7% among films, against a bar of 2% and 22% for predicting no change", "least_change_taken_as_resolved": "4%"}, "mean coordination number": {"bar": "missed, with an error in a change of 13% (15% among films), against a bar of 10% and 69% for predicting no change", "least_change_taken_as_resolved": "17%"}}}, "atoms_in_the_cell": {"Hf": 23, "Mg": 23, "N": 26, "O": 30}, "density_g_per_cm3": 7.166, "youngs_modulus_gpa": 165.933, "mean_coordination": 5.109, "mean_bond_length_angstrom": 2.116, "formation_energy_ev_per_atom": -2.422, "bulk_modulus_gpa": 137.354, "shear_modulus_gpa": 63.887, "failures": [], "structure_from_the_learned_potential": {"cubic_cell_side_angstrom": 10.855, "positions_angstrom": {"Hf": [[7.271, 3.673, 7.68], [1.805, 8.292, 5.567], [7.79, 6.856, 8.356], [7.653, 9.913, 7.196], [2.068, 6.734, 8.434], [5.666, 9.056, 1.245], [6.901, 5.547, 5.002], [4.173, 5.989, 3.364], [8.272, 9.302, 10.289], [0.401, 9.976, 1.966], [4.269, 3.888, 9.155], [0.958, 1.804, 0.036], [9.879, 6.848, 5.273], [9.858, 1.32, 7.941], [2.523, 9.095, 10.743], [1.746, 2.804, 8.143], [9.255, 4.998, 2.716], [9.923, 3.211, 5.339], [4.995, 8.937, 5.988], [10.283, 10.177, 5.07], [2.373, 0.868, 5.167], [5.327, 8.918, 9.062], [8.267, 0.782, 2.006]], "Mg": [[3.406, 8.854, 3.034], [0.307, 1.904, 2.94], [10.605, 8.815, 7.898], [8.844, 8.326, 2.607], [2.131, 10.582, 8.024], [3.935, 6.29, 0.542], [10.2, 4.662, 8.877], [0.948, 4.731, 0.665], [1.824, 4.067, 3.531], [1.159, 6.831, 2.772], [6.801, 5.671, 0.083], [6.74, 1.367, 9.655], [3.476, 3.553, 1.143], [4.819, 1.01, 6.931], [7.461, 1.493, 5.182], [5.119, 1.032, 3.395], [3.811, 0.628, 1.0], [4.116, 5.883, 6.444], [1.347, 5.003, 6.118], [8.545, 3.352, 10.628], [10.425, 7.116, 10.819], [4.642, 3.55, 5.069], [6.31, 3.291, 2.008]], "N": [[5.018, 4.696, 10.775], [0.111, 8.261, 4.138], [4.393, 9.892, 10.668], [7.994, 5.011, 9.18], [6.444, 8.21, 7.38], [1.847, 0.021, 0.709], [6.771, 7.757, 10.265], [7.901, 3.566, 5.718], [2.714, 2.902, 10.07], [0.691, 6.977, 6.819], [10.522, 5.999, 1.612], [4.828, 7.432, 2.033], [4.19, 1.667, 5.0], [8.329, 6.564, 3.782], [6.315, 10.626, 5.877], [5.717, 4.587, 3.648], [6.831, 10.306, 9.128], [8.312, 2.257, 8.73], [2.726, 5.314, 1.99], [0.01, 3.483, 7.254], [10.747, 5.074, 4.57], [9.386, 1.033, 5.907], [1.071, 10.119, 6.321], [2.83, 4.864, 7.89], [7.559, 9.827, 1.335], [0.785, 1.176, 8.96]], "O": [[1.043, 0.141, 3.622], [7.83, 4.51, 1.317], [6.993, 1.537, 3.305], [9.214, 8.861, 6.273], [4.176, 10.014, 7.659], [5.316, 7.004, 5.079], [10.274, 0.94, 1.309], [2.78, 1.452, 7.154], [1.827, 8.418, 1.669], [1.173, 2.502, 4.677], [3.371, 7.637, 6.894], [1.473, 2.947, 1.787], [9.974, 8.833, 0.807], [0.738, 5.948, 9.752], [7.423, 1.913, 0.573], [3.513, 7.409, 9.82], [3.366, 9.69, 4.882], [9.376, 10.244, 3.204], [4.637, 2.166, 1.795], [9.528, 2.903, 3.251], [10.531, 3.471, 10.492], [8.364, 6.18, 6.571], [1.448, 8.9, 9.042], [9.373, 7.747, 9.183], [5.653, 4.759, 6.786], [2.687, 7.305, 4.029], [4.607, 10.287, 2.454], [3.093, 4.822, 5.001], [5.548, 2.439, 8.346], [9.378, 10.279, 8.601]]}}, "structure_relaxed_by_dft": {"cubic_cell_side_angstrom": 10.847, "positions_angstrom": {"Hf": [[7.279, 3.681, 7.679], [1.805, 8.291, 5.555], [7.767, 6.842, 8.389], [7.649, 9.908, 7.187], [2.063, 6.748, 8.426], [5.676, 9.059, 1.238], [6.887, 5.561, 5.011], [4.168, 5.986, 3.353], [8.276, 9.301, 10.287], [0.4, 9.96, 1.971], [4.286, 3.904, 9.122], [0.97, 1.8, 0.039], [9.853, 6.859, 5.282], [9.862, 1.325, 7.936], [2.516, 9.098, 10.735], [1.763, 2.802, 8.137], [9.258, 4.983, 2.732], [9.913, 3.189, 5.332], [4.981, 8.936, 5.979], [10.27, 10.185, 5.059], [2.372, 0.852, 5.161], [5.295, 8.892, 9.045], [8.284, 0.804, 2.011]], "Mg": [[3.416, 8.841, 3.02], [0.32, 1.895, 2.932], [10.605, 8.812, 7.88], [8.843, 8.324, 2.611], [2.121, 10.582, 8.025], [3.934, 6.298, 0.536], [10.209, 4.658, 8.881], [0.953, 4.727, 0.664], [1.801, 4.073, 3.532], [1.157, 6.836, 2.766], [6.807, 5.656, 0.107], [6.733, 1.351, 9.64], [3.478, 3.558, 1.121], [4.808, 1.003, 6.928], [7.435, 1.497, 5.18], [5.119, 1.028, 3.383], [3.828, 0.637, 0.98], [4.101, 5.877, 6.441], [1.32, 4.993, 6.128], [8.542, 3.347, 10.618], [10.398, 7.096, 10.802], [4.608, 3.542, 5.053], [6.329, 3.261, 2.051]], "N": [[5.018, 4.721, 10.737], [0.114, 8.258, 4.127], [4.397, 9.895, 10.649], [8.008, 4.997, 9.205], [6.441, 8.205, 7.355], [1.854, 0.021, 0.723], [6.774, 7.757, 10.261], [7.878, 3.576, 5.702], [2.726, 2.903, 10.063], [0.684, 6.976, 6.812], [10.504, 5.987, 1.616], [4.816, 7.44, 2.025], [4.18, 1.656, 4.99], [8.318, 6.559, 3.785], [6.302, 10.63, 5.884], [5.714, 4.581, 3.666], [6.829, 10.283, 9.111], [8.299, 2.24, 8.708], [2.72, 5.318, 1.981], [0.007, 3.476, 7.252], [10.726, 5.054, 4.557], [9.35, 1.026, 5.907], [1.069, 10.118, 6.321], [2.813, 4.863, 7.881], [7.573, 9.827, 1.332], [0.803, 1.174, 8.952]], "O": [[1.034, 0.136, 3.628], [7.824, 4.486, 1.34], [6.985, 1.549, 3.301], [9.219, 8.844, 6.26], [4.16, 10.004, 7.647], [5.295, 6.983, 5.081], [10.279, 0.937, 1.308], [2.787, 1.446, 7.14], [1.837, 8.414, 1.67], [1.158, 2.489, 4.675], [3.37, 7.641, 6.893], [1.476, 2.953, 1.792], [9.982, 8.808, 0.809], [0.743, 5.949, 9.75], [7.428, 1.896, 0.564], [3.529, 7.422, 9.808], [3.365, 9.689, 4.864], [9.369, 10.242, 3.199], [4.634, 2.178, 1.798], [9.509, 2.863, 3.241], [10.53, 3.465, 10.479], [8.355, 6.164, 6.584], [1.443, 8.889, 9.031], [9.36, 7.747, 9.162], [5.645, 4.782, 6.871], [2.688, 7.304, 4.02], [4.61, 10.279, 2.449], [3.077, 4.82, 4.993], [5.554, 2.433, 8.335], [9.384, 10.277, 8.583]]}}, "run_times": ["melt and quench on the learned potential PET-MAD-S 1.6 (with VASP's single points, to correct its pressure), 6 runs (98 to 102 atoms): 5,808 to 10,909 s each on 4 vCPUs (AMD EPYC).", "r²SCAN+rVV10 relaxation in VASP, 6 runs (98 to 102 atoms): 221 to 1,416 s each on 16 vCPUs (AMD EPYC, Intel Xeon).", "r²SCAN response to a field in VASP, 4 runs (98 to 102 atoms): 922 to 1,406 s each on 16 vCPUs (AMD EPYC, Intel Xeon).", "r²SCAN+rVV10 force constants in VASP, 4 runs (98 to 102 atoms): 556 to 882 s each on 16 vCPUs (AMD EPYC).", "r²SCAN+rVV10 elastic constants in VASP, 6 runs (98 to 102 atoms): 860 to 1,191 s each on 16 vCPUs (AMD EPYC, Intel Xeon).", "HSE06 levels in VASP, 4 runs (98 to 102 atoms): 140 to 197 s each on 16 vCPUs (AMD EPYC, Intel Xeon).", "r²SCAN optical spectrum in VASP, 4 runs (98 to 102 atoms): 536 to 744 s each on 16 vCPUs (AMD EPYC, Intel Xeon)."]}